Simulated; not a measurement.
{"formula": "Zn4OS3", "space_group": "P-43m", "property": "Raman spectrum", "method": {"name": "harmonic modes at Γ, from force constants, Born charges and Raman tensors by perturbation theory in r²SCAN, with Placzek's formula for a powder's areas at 532 nm and 300 K, off resonance", "program": "The DFT code, with our own scripts for the modes, their symmetries and their areas", "known_error": "In our tests on 40 insulators, half of 110 measured Raman lines were met within 1.4%, and nine in ten within 7%; the line of largest area was the one that is measured strongest in 8 of 10 crystals (whose spectra we took from memory), and no efficiency was set against a measured one."}, "notes": ["Strongest means of largest area. Widths aren't calculated, and a narrow line may stand taller.", "Only a few kinds of bond are examined in naming a mode's motion, so it may also stretch others.", "Stability away from Γ wasn't calculated.", "The remaining notes are on the crystal's structure and ground state.", "The gap of an oxide of Zn, Cd, In or tetravalent Sn in r²SCAN is often half the real one."], "caution": "Some of these results are doubtful; see the notes after them.", "structure": {"cell": {"a": 5.178}, "sites": [["Zn", "4e", 0.2276, 0.2276, 0.2276], ["O", "1a", 0, 0, 0], ["S", "3c", 0, 0.5, 0.5]], "relaxed_in": "r²SCAN", "starting_structure": "a calculated one from the Open Quantum Materials Database"}, "values": {"lines_allowed_by_symmetry": 6, "strongest_line_cm-1": 226, "strongest_line_percent_of_area": 76, "strongest_line_efficiency_1e-9_per_cm_per_sr": 180, "total_efficiency_1e-9_per_cm_per_sr": 240, "lines": [{"frequency_cm-1": 103, "symmetry": "T2", "area_percent_of_strongest": 1, "kinetic_energy_and_motion": "Zn 87%; bends Zn₄O groups"}, {"frequency_cm-1": 219, "symmetry": "E", "area_percent_of_strongest": 23, "kinetic_energy_and_motion": "Zn 100%; bends Zn₄O groups"}, {"frequency_cm-1": 226, "symmetry": "A1", "area_percent_of_strongest": 100, "kinetic_energy_and_motion": "Zn 100%; stretches Zn–O symmetrically"}, {"frequency_cm-1": 280, "symmetry": "T2", "area_percent_of_strongest": "<1", "kinetic_energy_and_motion": "S 65%, Zn 32%; stretches Zn–S"}, {"frequency_cm-1": 332, "symmetry": "T2", "area_percent_of_strongest": 2, "kinetic_energy_and_motion": "S 86%; stretches Zn–S"}, {"frequency_cm-1": 400, "symmetry": "T2", "area_percent_of_strongest": 6, "kinetic_energy_and_motion": "O 87%; stretches Zn–O antisymmetrically"}], "optical_modes_by_where_symmetry_allows_them": {"Raman": "A1 + E", "Raman and infrared": "4T2", "neither Raman nor infrared": "2T1"}, "mean_electronic_permittivity": 5.38}, "ground_state": {"method": "r²SCAN", "program": "dft", "energy_above_hull_meV_per_atom": 79, "magnetic_order": "none"}, "notes_on_the_results": {"notes": ["In the vibration at 226 cm⁻¹, with the largest move of an atom taken as 0.1 Å, the first-order changes of length include +0.10 Å for Zn–O (2.04 Å long) and −0.04 Å for Zn–S (2.32 Å long).", "With a least direct gap of only 1.54 eV in r²SCAN, the Raman strengths are rough, and in our test a gap of 1.2 eV gave ZnO the wrong strongest line. They grow fast as a gap narrows, so any error in the gap shows in them, and a laser of 2.33 eV that is near the real gap, or above it, gives other strengths, by resonance.", "Polar modes are given at their transverse frequencies, with only the Raman area that is scattered within about 15 cm⁻¹ of those. Their longitudinal and oblique waves scatter at other frequencies, up to 437 cm⁻¹, and are left out of the lines, the total and the shares."]}, "run_times": {"this_property": ["r²SCAN DFPT Γ-point phonons, permittivity and Born charges with their ground state (8 atoms, 108 k-points, 256-point k-mesh for the density and further k-points of its own for the field's response): 87 s on 4 vCPUs (AMD EPYC).", "r²SCAN DFPT Raman tensors and χ⁽²⁾ with their ground state (8 atoms, 5×5×5 k-mesh, 7×7×7 k-mesh for the density and further k-points of its own for the field's response): 1.8 min on 16 vCPUs (AMD EPYC).", "Together these used 34 vCPU-minutes."]}}